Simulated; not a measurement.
{"material": "amorphous Co₇₅Si₁₅Nb₁₀", "nominal_atomic_percent": {"Co": 75.0, "Nb": 10.0, "Si": 15.0}, "how_its_cells_were_made": "The learned potential PET-OMat-S 1.0 cooled 4 melts of about 100 atoms (starting temperature 2000 to 2300 K) at 22 to 77 K/ps, with its pressure corrected to DFT's, to 45% of their starting temperature, and then to 300 K in a few ps. VASP, in r²SCAN at one k-point, with collinear spin from a ferromagnetic start, then relaxed each glass's atoms and volume at 0 K. So fast a quench leaves more disorder than a real glass has, and the composition may really crystallise or unmix.", "cell": "Number 3 of 4. One cell's values scatter about the glass's.", "atoms_in_the_cell": {"Co": 74, "Nb": 10, "Si": 15}, "structure": {"method": "A learned potential's quench, relaxed in r²SCAN by VASP.", "cubic_cell_side_angstrom": 10.469, "positions_angstrom": {"Co": [[5.48, 4.21, 2.51], [5.52, 7.03, 7.11], [6.67, 4.94, 0.18], [3.91, 7.36, 0.97], [8.94, 0.45, 2.88], [6.95, 4.83, 4.16], [2.99, 9.82, 4.68], [6.52, 0.34, 2.1], [0.82, 0.06, 3.58], [3.13, 0.46, 2.53], [9.84, 8.76, 3.27], [1.42, 7.17, 8.24], [3.13, 7.42, 5.87], [4.53, 3.19, 7.19], [6.74, 9.27, 5.91], [9.24, 4.41, 3.92], [4.11, 6.41, 3.24], [9.17, 1.53, 6.58], [8.49, 6.69, 2.99], [8.24, 10.03, 7.69], [3.27, 3.78, 3.36], [4.63, 0.85, 0.77], [7.95, 7.71, 7.09], [7.35, 5.69, 8.43], [0.52, 2.53, 8.18], [6.54, 4.37, 6.7], [9.13, 7.57, 5.15], [10.03, 2.05, 4.23], [1.43, 2.05, 1.9], [7.93, 3.03, 5.42], [2.79, 1.21, 7.84], [8.93, 10.29, 9.95], [10.12, 8.27, 9.66], [10.42, 1.73, 10.34], [2.76, 3.46, 8.84], [2.67, 5.58, 9.88], [4.22, 10.36, 9.06], [7.79, 8.18, 9.35], [3.52, 3.1, 0.94], [2.19, 5.7, 4.61], [8.24, 1.48, 0.87], [9.72, 2.85, 1.97], [10.25, 8.68, 7.24], [5.91, 6.99, 9.82], [7.26, 9.03, 3.68], [8.81, 3.85, 7.62], [7.42, 2.51, 3.06], [2.09, 5.67, 1.83], [4.76, 9.08, 2.51], [10.13, 5.14, 1.8], [6.8, 6.9, 4.97], [0.27, 6.45, 3.74], [6.23, 2.68, 0.73], [3.16, 9.55, 0.61], [9.24, 9.94, 5.31], [6.69, 3.23, 8.87], [4.42, 9.58, 6.65], [5.57, 9.1, 0.26], [1.78, 9.57, 9.2], [1.19, 3.74, 0.24], [5.5, 2.83, 4.88], [2.34, 1.33, 10.2], [3.08, 5.56, 7.37], [9.54, 6.35, 8.21], [5.28, 0.19, 4.34], [1.78, 7.71, 0.18], [0.52, 6.2, 6.22], [4.94, 5.02, 8.71], [0.35, 5.97, 10.18], [10.34, 3.73, 5.91], [10.44, 7.43, 1.54], [0.9, 8.57, 5.12], [0.1, 0.28, 8.43], [6.66, 0.54, 9.74]], "Nb": [[0.56, 10.09, 1.09], [2.29, 3.44, 6.08], [9.07, 3.97, 10.06], [3.79, 7.81, 8.81], [2.21, 8.13, 2.91], [8.11, 8.92, 1.3], [1.0, 0.8, 6.07], [4.63, 5.2, 5.37], [6.24, 1.24, 7.09], [6.25, 6.88, 2.08]], "Si": [[2.17, 1.85, 4.06], [8.49, 6.46, 0.31], [6.06, 9.19, 8.22], [7.47, 0.87, 4.71], [7.85, 4.49, 1.99], [0.99, 4.02, 3.35], [8.53, 5.5, 6.0], [3.93, 1.31, 5.82], [4.93, 8.23, 4.67], [2.19, 9.14, 7.04], [4.93, 2.02, 2.81], [4.49, 5.22, 0.74], [8.5, 1.76, 8.73], [4.68, 2.22, 9.33], [0.86, 4.77, 8.19]]}}, "density": {"method": "The volume that VASP's r²SCAN gave after the learned potential's quench.", "known_error": "Against 31 measured amorphous metals it was 3% high on average, and its root-mean-square error in a change was 9%.", "g_per_cm3": 8.27}}